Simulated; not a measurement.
{"formula": "CuSbS2", "space_group": "Pnma", "property": "the optical frequencies, with the atoms that move in each", "method": {"name": "lattice dynamics at Γ, starting from the crystal as relaxed in vdW-DF-cx", "program": "VASP 6.6.1", "run_in": "vdW-DF-cx", "as_run": ["VASP calculated the vibrations at Γ from displacements in vdW-DF-cx, for the relaxed crystal."], "in_general": "The harmonic frequencies at the zone centre of the primitive cell are calculated in the ground state's own method and magnetic order, for a metal or an insulator. They leave out the longitudinal shift, anharmonicity and the rest of the zone, so they can't show that a crystal is stable. Against 15 or more crystals' measurements, r²SCAN's and HSE06's highest frequency was typically 2 or 3% off, more if soft. Our DFT code gives the force constants, or VASP the forces on displaced atoms, from which our own scripts take them. The scripts impose the crystal's symmetry and the acoustic sum rule, and find the modes."}, "notes": ["VASP calculated the vibrations at Γ from displacements in vdW-DF-cx, for the relaxed crystal."], "values": {"lowest_optical_vibration_at_Γ_in_cm⁻¹": 28, "highest_vibration_at_Γ_without_the_longitudinal_shift_in_cm⁻¹": 340}, "structure": {"cell": {"a": 6.032, "b": 3.778, "c": 14.243}, "sites": [["Cu", "4c", 0.2472, 0.25, 0.1723], ["Sb", "4c", 0.2779, 0.25, 0.9411], ["S", "4c", 0.1236, 0.25, 0.3231], ["S", "4c", 0.3761, 0.25, 0.5961]], "relaxed_in": "vdW-DF-cx", "starting_structure": "a measured one from the Crystallography Open Database"}, "notes_on_the_results": {"notes": ["Optical vibrations at Γ in cm⁻¹, each with the element that has the largest share of its kinetic energy: 28 (78% Sb), 39 (87% Sb), 42 (89% Sb), 43 (63% Sb), 52 (50% Cu), 58 (47% Cu), 63 (80% Cu), 63 (71% Cu), 67 (67% Sb), 68 (81% Cu), 68 (51% Sb), 78 (45% Cu), 87 (54% Cu), 104 (63% Sb), 107 (70% Sb), 127 (66% Cu), 130 (59% Cu), 132 (74% Cu), 146 (75% Cu), 150 (40% Cu), 150 (56% Cu), 172 (67% S), 176 (95% S), 178 (74% S), 188 (79% S), 197 (75% S), 205 (88% S), 206 (87% S), 225 (90% S), 244 (80% S), 252 (75% S), 254 (87% S), 257 (78% S), 261 (82% S), 263 (82% S), 275 (84% S), 282 (84% S), 307 (88% S), 308 (88% S), 313 (86% S), 316 (90% S), 316 (91% S), 322 (93% S), 332 (90% S), 340 (87% S). In a polar crystal these are the transverse frequencies.", "Each element's frequency in cm⁻¹, if one of its atoms moved in every primitive cell, all in step, with the other atoms held, as a root mean square over sites and directions: Cu 136, Sb 122 and S 245. That leaves out the forces between an atom and its own copies, the nearest 3.8 Å away, so an atom that moved alone could be far faster. The root mean square of all the frequencies at Γ, with the three acoustic ones as zero, is 196 cm⁻¹."]}, "run_times": {"this_calculation": ["VASP, vdW-DF-cx forces in one displaced cell for Γ phonons, 32 runs (16 atoms): from 4.0 min (80 k-points) to 24 min (264 k-points) on 16 vCPUs, summing to 5.3 h."]}}